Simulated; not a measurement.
{"formula": "Ba5GaRu2O11", "space_group": "Pnma", "property": "electric field gradients and quadrupole couplings", "method": {"name": "r²SCAN", "program": "dft", "known_error": "In our tests on 74 crystals, none a known magnet or with a U, 83 quadrupole couplings lay typically 10% from the measured ones, but small ones can be far off, and in four salts with nearly degenerate d orbitals Fe's Mössbauer splittings were mostly 1.6 to 3 times too large."}, "notes": ["The gradients are for atoms at rest. Vzz is the tensor's principal value of largest size. A coupling is the size of eQVzz/h, for the isotope's tabulated quadrupole moment Q (Stone, IAEA, INDC(NDS)-0833, 2021). A site's number counts its element's sites in the structure's order.", "The gradients are those of the magnetic state, whose order, uneven filling of the orbitals or slight distortion can give a site a gradient or an asymmetry that the structure's symmetry forbids. Where it makes a site's atoms differ, the largest is given. An NQR line leaves out the hyperfine field of that order, which would split it.", "The remaining notes are on the crystal's structure and ground state.", "r²SCAN can choose the wrong magnetic order, or give one to a crystal that really has none."], "caution": "The crystal's structure or ground state is in some doubt; see the notes after the results.", "structure": {"cell": {"a": 19.006, "b": 5.837, "c": 11.072}, "sites": [["Ba", "4c", 0.0266, 0.25, 0.1079], ["Ba", "4c", 0.067, 0.25, 0.4696], ["Ba", "4c", 0.2504, 0.25, 0.8676], ["Ba", "4c", 0.3297, 0.25, 0.5462], ["Ba", "4c", 0.3628, 0.25, 0.19], ["Ga", "4c", 0.1904, 0.25, 0.2361], ["Ru", "4c", 0.0675, 0.25, 0.7917], ["Ru", "4c", 0.4366, 0.25, 0.7971], ["O", "4c", 0.149, 0.25, 0.6896], ["O", "4c", 0.2323, 0.25, 0.0884], ["O", "4c", 0.2524, 0.25, 0.3602], ["O", "4c", 0.4088, 0.25, 0.9591], ["O", "4c", 0.4715, 0.25, 0.6233], ["O", "8d", 0.0158, 0.0201, 0.6795], ["O", "8d", 0.0993, 0.0142, 0.8941], ["O", "8d", 0.1352, 0.5078, 0.2491]], "relaxed_in": "r²SCAN", "starting_structure": "a calculated one from the Materials Project"}, "values": {"sites": {"Ba1": {"Vzz_1e21_V_per_m2": 5.51, "asymmetry": 0.02, "isotope": "137Ba", "quadrupole_coupling_size_MHz": 31.4, "highest_NQR_line_MHz": 15.7}, "Ba2": {"Vzz_1e21_V_per_m2": 9.83, "asymmetry": 0.62, "isotope": "137Ba", "quadrupole_coupling_size_MHz": 56.1, "highest_NQR_line_MHz": 29.8}, "Ba3": {"Vzz_1e21_V_per_m2": -4.29, "asymmetry": 0.1, "isotope": "137Ba", "quadrupole_coupling_size_MHz": 24.5, "highest_NQR_line_MHz": 12.3}, "Ba4": {"Vzz_1e21_V_per_m2": -20.6, "asymmetry": 0.3, "isotope": "137Ba", "quadrupole_coupling_size_MHz": 118, "highest_NQR_line_MHz": 59.6}, "Ba5": {"Vzz_1e21_V_per_m2": 5.86, "asymmetry": 0.53, "isotope": "137Ba", "quadrupole_coupling_size_MHz": 33.5, "highest_NQR_line_MHz": 17.5}, "Ga": {"Vzz_1e21_V_per_m2": -5.08, "asymmetry": 0.79, "Vzz_axis": "at 33° to its shortest bond (to O)", "isotope": "69Ga", "quadrupole_coupling_size_MHz": 21.0, "highest_NQR_line_MHz": 11.6}, "Ru1": {"Vzz_1e21_V_per_m2": 2.0, "asymmetry": 0.67, "isotope": "101Ru", "quadrupole_coupling_size_MHz": 22.3, "highest_NQR_line_MHz": 6.22}, "Ru2": {"Vzz_1e21_V_per_m2": 11.1, "asymmetry": 0.08, "isotope": "101Ru", "quadrupole_coupling_size_MHz": 123, "highest_NQR_line_MHz": 36.9}, "O1": {"Vzz_1e21_V_per_m2": 6.7, "asymmetry": 0.24, "isotope": "17O", "quadrupole_coupling_size_MHz": 4.14, "highest_NQR_line_MHz": 1.23}, "O2": {"Vzz_1e21_V_per_m2": 4.86, "asymmetry": 0.48, "isotope": "17O", "quadrupole_coupling_size_MHz": 3.01, "highest_NQR_line_MHz": 0.866}, "O3": {"Vzz_1e21_V_per_m2": 4.37, "asymmetry": 0.03, "isotope": "17O", "quadrupole_coupling_size_MHz": 2.71, "highest_NQR_line_MHz": 0.812}, "O4": {"Vzz_1e21_V_per_m2": 3.56, "asymmetry": 0.14, "isotope": "17O", "quadrupole_coupling_size_MHz": 2.2, "highest_NQR_line_MHz": 0.659}, "O5": {"Vzz_1e21_V_per_m2": -4.76, "asymmetry": 0.33, "isotope": "17O", "quadrupole_coupling_size_MHz": 2.94, "highest_NQR_line_MHz": 0.865}, "O6": {"Vzz_1e21_V_per_m2": -6.63, "asymmetry": 0.36, "isotope": "17O", "quadrupole_coupling_size_MHz": 4.1, "highest_NQR_line_MHz": 1.2}, "O7": {"Vzz_1e21_V_per_m2": 6.3, "asymmetry": 0.09, "isotope": "17O", "quadrupole_coupling_size_MHz": 3.9, "highest_NQR_line_MHz": 1.17}, "O8": {"Vzz_1e21_V_per_m2": 9.64, "asymmetry": 0.12, "isotope": "17O", "quadrupole_coupling_size_MHz": 5.97, "highest_NQR_line_MHz": 1.78}}}, "ground_state": {"method": "r²SCAN", "program": "dft", "energy_above_hull_meV_per_atom": 0, "magnetic_order": "antiferromagnetic"}, "notes_on_the_results": {"notes": ["By Löwdin's projections, Ga's p orbital along the axis of Vzz holds 0.48 electrons, and the two across it 0.48 each on average. These counts move charge from anions to cations, so they compare only between sites with like neighbours, and to about 0.03 electron. In our tests an imbalance of under 0.2 electron followed the gradient poorly.", "The remaining notes are on the crystal's structure and ground state.", "Without a U, the gap in r²SCAN of a compound with moments on an open d shell can be several times too narrow.", "The ground state leaves out spin–orbit coupling, which is strong on Ru, and can change or remove the moments, and with them the order and any gap."]}, "run_times": {"this_property": ["r²SCAN single point with electric field gradients (152 atoms, 18 k-points, spin-polarised): 2.0 h on 16 vCPUs (Intel Xeon).", "r²SCAN single point (152 atoms, 18 k-points, spin-polarised): 83 min on 16 vCPUs (AMD EPYC).", "Together these used 55 vCPU-hours."]}}